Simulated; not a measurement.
{"formula": "YF3", "space_group": "Pnma", "property": "the formation energy and the cohesive energy", "method": {"name": "the RPA on formation and cohesion, starting from the crystal as relaxed in r²SCAN", "program": "VASP 6.6.1", "as_run": ["VASP calculated the energy by the RPA, with exact exchange, on r²SCAN's orbitals, for the structure that r²SCAN relaxed, and moved no atom."], "by_quantity": ["formation energy, cohesive energy: RPA"], "in_general": "Exact exchange plus correlation in the random-phase approximation (RPA), on r²SCAN's orbitals, for the relaxed crystal, its elements and most free atoms, without vibrations. It takes metals and magnets. In our tests it missed 41 measured formation enthalpies by 0.05 eV per atom on average, and r²SCAN by 0.07. Twelve light insulators' cohesive energies were 0.1 to 0.4 eV per atom below the measurements in Goldzak et al. (2022). VASP gives the exchange and correlation energies. In a second check, our DFT code repeats them for the crystal and most elements, but no free atom. Our own scripts combine and extrapolate runs with several cutoffs, k-meshes, boxes and frozen cores.", "caveats": ["In our tests the RPA bound most nonmagnetic oxides and fluorides too weakly, usually by under 0.1 eV per atom, and at worst by about 0.2.", "The error is judged from the changes with the k-mesh and from tests against a second program. The cohesive energy's error also has an allowance for the free atoms, which is largest, and partly a guess, for an open d shell. Both errors leave out the RPA's own error.", "The RPA's orbitals, r²SCAN's and not PBEsol's, were chosen here partly because they matched measured energies and volumes slightly better, in tests that may have included this crystal."]}, "notes": ["VASP calculated the energy by the RPA, with exact exchange, on r²SCAN's orbitals, for the structure that r²SCAN relaxed, and moved no atom.", "The error is judged from the changes with the k-mesh and from tests against a second program. The cohesive energy's error also has an allowance for the free atoms, which is largest, and partly a guess, for an open d shell. Both errors leave out the RPA's own error. Between two forms of one formula the elements cancel, which usually leaves an error of 0.01 to 0.025 eV per atom. The calculations went as far as 20 k-points for YF₃, with reduced cutoffs on the finest mesh."], "structure": {"cell": {"a": 6.378, "b": 6.862, "c": 4.375}, "sites": [["Y", "4c", 0.1311, 0.25, 0.0621], ["F", "4c", 0.4775, 0.25, 0.912], ["F", "8d", 0.1653, 0.5632, 0.8798]], "relaxed_in": "r²SCAN", "starting_structure": "a measured one from the Crystallography Open Database"}, "values": {"formation_energy_by_the_RPA_in_eV_per_atom": -4.41, "cohesive_energy_by_the_RPA_in_eV_per_atom": 6.02}, "notes_on_the_results": {"notes": ["Formation energy by the RPA: −4.41 ± 0.03 eV per atom, from hcp Y (space group P6_3/mmc) and F₂ molecules, whose energies were found beforehand. Solid Y is as r²SCAN+rVV10 relaxed it.", "r²SCAN itself gives a formation energy of −4.486 eV per atom. From the RPA's forms of the elements, without the false moments that it gives metallic Y, it would give about −4.50. In our tests the RPA bound most nonmagnetic oxides and fluorides too weakly, usually by under 0.1 eV per atom, and at worst by about 0.2.", "Cohesive energy by the RPA: 6.02 ± 0.08 eV per atom, from free atoms, without zero-point motion. For comparison, it gives 4.3 ± 0.3 for hcp Y and 0.72 for F₂ molecules, in eV per atom.", "r²SCAN itself gives a cohesive energy of 6.18 eV per atom. On the same structure as the RPA, exact exchange alone gives 4.7 eV per atom."], "on_the_method": {"uncertainty_of_the_calculation": {"formation energy": "0.03 eV per atom", "cohesive energy": "0.08 eV per atom"}}}, "run_times": {"this_calculation": ["Choice of k-meshes: 1 s on 4 vCPUs (AMD EPYC).", "VASP, r²SCAN ground state, 4 runs (16 atoms): from 57 s (12 k-points) to 6.2 min (432 k-points) on 16 vCPUs, summing to 10 min.", "VASP, RPA@r²SCAN total energy with its ground state (16 atoms, 4 k-points, 540 eV cutoff, all bands, 360 eV response cutoff): 65 min on 32 vCPUs (AMD EPYC).", "VASP, RPA@r²SCAN total energy at reduced cutoffs with its ground state (16 atoms, 4 k-points, 400 eV cutoff, bands to 220 eV, 150 eV response cutoff): 6.2 min on 16 vCPUs (AMD EPYC).", "VASP, RPA@r²SCAN total energy at reduced cutoffs with its ground state, 2 runs (16 atoms, 400 eV cutoff, bands to 220 eV, 150 eV response cutoff): 9.8 min (12 k-points) and 34 min (20 k-points) on 32 vCPUs (AMD EPYC).", "Together these used 62 vCPU-hours."]}}